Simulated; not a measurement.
{"formula": "C8H11Cl3CuN4O3", "space_group": "P-1", "property": "orbital make-up of the electronic states", "method": {"name": "r²SCAN+rVV10, with Löwdin's projections of the states", "program": "our DFT code", "known_error": "In our tests on 61 crystals, our DFT code and VASP agreed within 0.05 eV on a centre and 1 point on a share nine times in ten, but another choice of orbitals often changes a share by 10 to 60% of itself, and typically moves a centre by 0.1 eV, or by 0.3 for an early metal's d and 0.7 for a metal's p."}, "notes": ["Our DFT code projects the states on free atoms' orbitals, made orthogonal by Löwdin's method, and our own script averages over energy, so counts and shares are approximate.", "A shell's centre is the mean energy of the middle 80% of its filled states, over all its element's atoms, and its marks are the means around their 10% and 90% points. Its count includes its share of the bonds, so a formally empty shell has one too.", "Energies are from the valence-band top, and states are counted down to −12 eV. A shell may have gaps between its marks, so its centre is a mean and needn't be a level. Weight in a distant band can pull a mark far out, and the centre too.", "The shares of the highest filled and the lowest empty state are means over any states that are degenerate with them. Those within 0.3 eV can differ, since a flatter band nearby can outweigh that state.", "The rest of the states lies in shells that aren't named, such as most elements' outer s, or in no orbital, as between the atoms. Most metals' empty p shells aren't projected on, so their neighbours' counts and shares take in part of that weight.", "The remaining notes are on the crystal's structure and ground state.", "r²SCAN binds monovalent Cu in halides too weakly against divalent Cu and the metal, by 0.3 to 0.5 eV for each Cu atom in our tests against measurement. So it makes the real CuCl, CuBr and CuI unstable, and halides with less Cu too stable.", "Without a U, the gap in r²SCAN+rVV10 of a compound with moments on an open d shell can be several times too narrow.", "r²SCAN+rVV10 can choose the wrong magnetic order, or give one to a crystal that really has none."], "caution": "Some of these results are doubtful; see the notes after them.", "values": {"filled_shells": {"Cu 3d": {"electrons_per_atom": 9.3, "centre_eV": -2.02, "lower_mark_eV": -3.8, "upper_mark_eV": -0.5}, "C 2p": {"electrons_per_atom": 2.3, "centre_eV": -5.86, "lower_mark_eV": -9.2, "upper_mark_eV": -2.2}, "O 2p": {"electrons_per_atom": 4.8, "centre_eV": -3.74, "lower_mark_eV": -7.5, "upper_mark_eV": -1.3}, "N 2p": {"electrons_per_atom": 3.3, "centre_eV": -6.0, "lower_mark_eV": -10.1, "upper_mark_eV": -1.6}, "H 1s": {"electrons_per_atom": 0.5, "centre_eV": -6.84, "lower_mark_eV": -9.5, "upper_mark_eV": -4.2}, "Cl 3p": {"electrons_per_atom": 5.6, "centre_eV": -1.86, "lower_mark_eV": -3.6, "upper_mark_eV": -0.6}}, "shares_within_0.3_eV_of_the_valence_band_top_percent": {"Cl 3p": 48, "Cu 3d": 36, "N 2p": 8, "C 2p": 2, "O 2p": 1, "H 1s": 1, "the rest": 4}, "shares_within_0.3_eV_of_the_conduction_band_bottom_percent": {"Cu 3d": 53, "Cl 3p": 31, "N 2p": 8, "C 2p": 2, "H 1s": 1, "the rest": 5}, "shares_of_the_highest_filled_state_percent": {"Cl 3p": 52, "Cu 3d": 26, "N 2p": 12, "C 2p": 4, "O 2p": 2, "H 1s": 1, "the rest": 4}, "shares_of_the_lowest_empty_state_percent": {"Cu 3d": 53, "Cl 3p": 30, "N 2p": 8, "C 2p": 2, "H 1s": 1, "the rest": 5}, "other_spins_edge_below_the_valence_band_top_eV": 0.19, "other_spins_edge_above_the_conduction_band_bottom_eV": 0.84, "top_and_bottom_have_opposite_spins": true}, "structure": {"cell": {"a": 7.411, "b": 8.616, "c": 10.563, "alpha": 95.98, "beta": 100.21, "gamma": 101.67}, "sites": [["Cu", "2i", 0.0743, 0.4496, 0.3495], ["C", "2i", 0.1028, 0.1289, 0.3646], ["C", "2i", 0.3063, 0.032, 0.5262], ["C", "2i", 0.3124, 0.1415, 0.9306], ["C", "2i", 0.3299, 0.3083, 0.5263], ["C", "2i", 0.3981, 0.1852, 0.5798], ["C", "2i", 0.4114, 0.6808, 0.9489], ["C", "2i", 0.4303, 0.1066, 0.15], ["C", "2i", 0.4554, 0.274, 0.937], ["O", "2i", 0.0202, 0.8991, 0.7345], ["O", "2i", 0.0707, 0.7717, 0.0112], ["O", "2i", 0.4181, 0.0364, 0.2431], ["N", "2i", 0.163, 0.0067, 0.4236], ["N", "2i", 0.1871, 0.2821, 0.4259], ["N", "2i", 0.304, 0.0615, 0.0321], ["N", "2i", 0.4252, 0.7628, 0.8494], ["H", "2i", 0.0293, 0.2862, 0.061], ["H", "2i", 0.0487, 0.7208, 0.0869], ["H", "2i", 0.0998, 0.892, 0.3796], ["H", "2i", 0.1995, 0.9571, 0.025], ["H", "2i", 0.2028, 0.0928, 0.8449], ["H", "2i", 0.293, 0.5791, 0.9334], ["H", "2i", 0.3411, 0.9267, 0.5624], ["H", "2i", 0.333, 0.724, 0.761], ["H", "2i", 0.3903, 0.4324, 0.5679], ["H", "2i", 0.465, 0.3391, 0.8558], ["H", "2i", 0.5162, 0.2094, 0.6608], ["Cl", "2i", 0.0639, 0.3643, 0.7427], ["Cl", "2i", 0.1976, 0.6463, 0.5641], ["Cl", "2i", 0.2677, 0.4534, 0.2035]], "relaxed_in": "r²SCAN+rVV10", "starting_structure": "a measured one from the Crystallography Open Database"}, "ground_state": {"method": "r²SCAN+rVV10", "program": "our DFT code", "energy_above_hull_meV_per_atom": 175, "magnetic_order": "ferromagnetic", "kind_of_order_is_decided_in_this_method": false}, "notes_on_the_results": {"notes": ["What a shell has below the lowest energy that is counted, as in the 2s bands of N, O and F, is left out, so its count can be short. That limit may run through a band here, so the marks and centres of N 2p may depend on it.", "The remaining notes are on the crystal's structure and ground state.", "The magnetic order is undecided, since the lowest states are too close to rank with confidence."]}, "run_times": {"this_property": ["Our DFT code, r²SCAN+rVV10 single point with density of states (60 atoms, 36 k-points, 336-point k-mesh for the density of states, spin-polarised): 11 min on 16 vCPUs (Intel Xeon)."]}}